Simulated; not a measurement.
{"step": "Hf(NH2)I2* → Hf(NH2)I* + I*", "face": "HfN(100)", "about": "Part of a network of reactions for the thermal atomic layer deposition of HfN on itself. The slab was cut from the crystal at rev-vdW-DF2's lattice (a = 4.529 Å), and is 6.9 Å thick, with its lowest 50% of atoms held and Hf and N outermost. In rev-vdW-DF2 it had the lowest surface energy of 6 endings with the film's own formula, of 6 low-index faces that aren't polar, each in its smallest cell. In rev-vdW-DF2's tests of this slab with Cl, CO and an adatom, a finer k-mesh than the energies' moved an energy of adsorption by up to 0.02 eV (1.1%), a wider cell (where the site was the same) by 0.01 eV (0.6%), and more held layers by 0.07 eV (3.0%), where the percentages are of those energies' mean size. Its low work function can bring the program's warning of density in the vacuum, but 7.5 Å more vacuum moved the energies of NH₃, NH₂ and Br by at most 0.001 eV (0.1% of their binding). Vibrations are taken on a rigid slab, so by the reduced mass the stretch of a bond to one of its N, other than H's, can be a quarter or more too low.", "method": "Plane-wave PAW DFT in our DFT code. rev-vdW-DF2 made the structures and vibrations, from starts that learned potentials proposed, and r²SCAN+rVV10, optB88-vdW and RPBE are single points on those structures. optB88-vdW is close kin to rev-vdW-DF2, so their agreement shows little, and RPBE has no dispersion, so it binds large fragments too weakly. A star marks what is adsorbed. Each fragment is alone in its cell on a clean face, where a film that grows is crowded and rough. Energies are electronic, with no zero-point energy unless they say so. The slab is Hf40N40, with its lowest 40 atoms held, in a cell of 1.03 nm² by 25 Å, with a dipole correction. Its k-mesh is 2×2 shifted for structures and 3×3 for energies, which are extrapolated from a Gaussian smearing of 0.2 eV. Each energy had a search for lower electronic states. rev-vdW-DF2's also tested for a magnet, and the other methods have spin only where it found one. Wavenumbers are with the slab held still, so by the reduced mass the stretch of a bond to one of its atoms is too low, by up to about half where that atom is much the lighter. Reactants and products are each at their lowest found, and apart, from runs that aren't among those timed here. Atoms count as bonded within 1.22 times the sum of their covalent radii plus 0.1 Å, and hollows of different stacking aren't told apart.", "search": "The learned potential PET-MAD began 18 scans and 40 guesses with the bonds half made, and refined the lowest, which it also tried at 24 other places. Another learned potential climbed from 32 copies of the lowest tops. DFT tried 2 of the lowest paths, and a lower one may exist. Moves between sites and conformers are taken to be faster than the step. One calculator jumped between all these structures, which is the likely cause of any warning on its trajectory's energy.", "known_errors": ["Against 15 barriers of small molecules on Ru, Rh, Ir and NiAl, derived from measurements (three are those of functionals that match molecular beams, one of them RPBE), the mean absolute error was 0.41 eV (46% of the mean size) in rev-vdW-DF2, 0.50 (55%) in r²SCAN+rVV10, 0.35 (39%) in optB88-vdW and 0.16 (18%) in RPBE. On average rev-vdW-DF2 put the 7 from the gas 0.56 eV (77%) too low, the 5 splittings on the surface 0.29 eV (31%) too low and the 3 recombinations 0.28 eV (22%) too high. In rev-vdW-DF2, 29 differences between them of over 0.2 eV (0.87 on average) were 58% off, and 86% had the right sign. So rev-vdW-DF2 missed our pass mark (0.2 eV and 25%, with differences under 50% off and 85% right in sign). RPBE met it. Trends between faces are barely tested. No measured case had a halogen, a precursor or a large ligand, or was on Mo or a silicide.", "In all 26 whole reactions that were checked against tabulated enthalpies (of metal halides, carbonyls and RuO₄), all four methods put the way from the gaseous precursor to the film too far uphill, by a mean 1.6 to 1.9 eV a molecule (47% to 57% of the mean size). Their spread doesn't show this error, and how it's shared among the steps is unknown.", "A random 162 steps were searched again on PET-MAD alone, about three times as hard and from another seed. In rev-vdW-DF2 its top was over 0.1 eV lower (about 14% of a typical barrier) in 24, and that much higher in 11. Only 10 of the lower ones were converged saddles that lead to the products, and those were at most 0.5 eV lower.", "As a test of the program alone, VASP made r²SCAN+rVV10 single points on the same structures for 1099 steps of smaller fragments without spin. Its barriers differed from our DFT code's by a mean 0.004 eV (0.6% of their mean size), and by at most 0.03."], "outcome": "The top is a saddle that was converged on DFT's forces, with a negative curvature along its mode. DFT relaxations from its two sides gave the structures before and after it. Those could stop at 0.05 eV/Å, so either may be a shelf and no true minimum.", "top_above_the_reactants_eV": {"rev-vdW-DF2": 0.08, "r²SCAN+rVV10": 0.1, "optB88-vdW": 0.05, "RPBE": 0.09, "range": "0.05 eV, of values near zero (0.05 eV without RPBE)"}, "reaction_energy_eV": {"rev-vdW-DF2": -0.04, "r²SCAN+rVV10": -0.08, "optB88-vdW": -0.09, "RPBE": -0.24, "range": "0.20 eV, 178% of their mean size (0.05 eV without RPBE)", "signs": "agree"}, "rates": {"about": "By transition-state theory, at kT/h over the highest in free energy of the top and the two sides, with no tunnelling, diffusion or count of equivalent paths. Where two fragments meet, a constant is per site, and is to be multiplied by both coverages. The adsorbate's atoms vibrate harmonically on a rigid slab, with imaginary modes and those under 50 cm⁻¹ raised to that, which understates the entropy of what is loosely bound.", "°C": [200, 300, 400], "forward": {"rev-vdW-DF2_zero_point_change_to_the_top_eV": 0.0, "rev-vdW-DF2_prefactor_over_the_top_at_300_°C_per_s": "1.7e+12", "log10_rate_constant_per_s": {"rev-vdW-DF2": [11.4, 11.5, 11.7], "r²SCAN+rVV10": [11.2, 11.4, 11.5], "optB88-vdW": [11.7, 11.8, 11.9], "RPBE": [11.4, 11.5, 11.6], "range": [0.5, 0.4, 0.4], "range_without_RPBE": [0.5, 0.4, 0.4]}}, "backward": {"rev-vdW-DF2_zero_point_change_to_the_top_eV": 0.01, "rev-vdW-DF2_prefactor_over_the_top_at_300_°C_per_s": "1.2e+12", "log10_rate_constant_per_s": {"rev-vdW-DF2": [10.7, 10.9, 11.1], "r²SCAN+rVV10": [10.1, 10.5, 10.7], "optB88-vdW": [10.5, 10.8, 11.0], "RPBE": [8.6, 9.2, 9.6], "range": [2.1, 1.7, 1.5], "range_without_RPBE": [0.6, 0.4, 0.4]}}}, "in_rev-vdW-DF2": {"apart": {"Hf(NH2)I2*": "Hf to 4 Hf and 1 N; I to 1 Hf (×2); N to 1 Hf", "Hf(NH2)I*": "Hf to 4 Hf and 1 N; I to 1 Hf; N to 1 Hf", "I*": "I to 1 Hf"}, "along_the_path": {"before": {"eV_against_the_top_on_the_structures_mesh": -0.08, "parting_Hf1–I2_Å": 3.02, "bonded": "Hf to 4 Hf and 1 N; I to 1 Hf (×2); N to 1 Hf"}, "top": {"eV_against_the_top_on_the_structures_mesh": 0.0, "parting_Hf1–I2_Å": 3.5, "bonded": "Hf to 4 Hf and 1 N; I to 2 Hf; I to 1 Hf; N to 1 Hf"}, "after": {"eV_against_the_top_on_the_structures_mesh": -0.12, "parting_Hf1–I2_Å": 4.88, "bonded": "Hf to 4 Hf and 1 N; I to 1 Hf (×2); N to 1 Hf"}}, "at_the_top": {"bonds_to_the_slab_Å": {"Hf1–N(s)": [2.07], "Hf1–Hf(s)": [3.06, 3.09, 3.14, 3.15], "I2–Hf(s)": [3.04, 3.46], "I3–Hf(s)": [3.05], "N4–Hf(s)": [2.29]}, "own_bonds_Å": {"Hf1–I2": 3.5, "Hf1–I3": 2.85, "Hf1–N4": 2.15, "N4–H5": 1.03, "N4–H6": 1.03}, "bader_charge_e": -0.7, "bader_charges_e": {"Hf1": 1.23, "I2": -0.66, "I3": -0.64, "N4": -1.35, "H5": 0.36, "H6": 0.35}, "work_function_eV": {"clean": 2.87, "with_it": 3.61}, "d_band_centre_of_the_bonded_atoms_when_clean_eV": 1.44, "largest_move_of_a_slab_atom_Å": 0.16, "wavenumbers_cm-1": "25i 32 46 60 68 81 94 140 160 172 333 476 493 624 651 1453 3324 3409", "structure_Å": "Hf1 0.00 0.00 2.06; I2 2.16 2.65 2.79; I3 -2.37 1.27 2.99; N4 1.91 -0.98 2.27; H5 2.64 -0.46 2.77; H6 1.86 -1.93 2.64; Hf(s) 1.05 2.15 0.01; Hf(s) 2.08 -0.97 -0.02; Hf(s) -2.06 1.12 -0.04; Hf(s) -1.05 -2.00 0.00; N(s) 0.01 0.07 -0.01; Hf(s) 4.03 3.11 -0.09"}}, "run_times": ["a search for a fragment's poses with the learned potential PET-MAD (86 atoms): 356 s on 16 vCPUs (Intel Xeon).", "a search for a step's saddles with the learned potential PET-MAD (86 atoms): 670 s on 16 vCPUs (Intel Xeon).", "rev-vdW-DF2 search for a saddle and its ends in our DFT code, with the learned potential PET-MAD choosing the steps (86 atoms): 2,747 s on 16 vCPUs (Intel Xeon).", "rev-vdW-DF2 relaxation of a slab in our DFT code (80 atoms): 41 s on 16 vCPUs (AMD EPYC).", "rev-vdW-DF2 single point on a slab in our DFT code, with a search for lower electronic states, 3 runs (80 to 86 atoms): 50 to 1,043 s each on 16 vCPUs (AMD EPYC, Intel Xeon).", "r²SCAN+rVV10 single point on a slab in our DFT code, with a search for lower electronic states, 2 runs (80 to 86 atoms): 185 to 189 s each on 16 vCPUs (AMD EPYC).", "optB88-vdW single point on a slab in our DFT code, with a search for lower electronic states, 2 runs (80 to 86 atoms): 68 to 76 s each on 16 vCPUs (AMD EPYC).", "RPBE single point on a slab in our DFT code, with a search for lower electronic states, 2 runs (80 to 86 atoms): 60 to 76 s each on 16 vCPUs (AMD EPYC).", "searches for saddles and their ends with a learned potential, and not DFT (86 atoms): 23 s on one shared H100.", "rev-vdW-DF2 force constants of an adsorbate by finite differences in our DFT code (86 atoms): 2,065 s on 16 vCPUs (Intel Xeon)."]}